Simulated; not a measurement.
{"material": "amorphous Mg₁O₀.₆₁N₀.₂₆ on monolayer WSe₂", "family": "amorphous insulators on monolayer channels", "design": {"channel": "WSe2", "host": "Mg", "guest": null, "share": 0.3, "nitrogen": 0.3}, "what": "one periodic stack of amorphous Mg₁O₀.₆₁N₀.₂₆ and monolayer WSe₂, with two interfaces", "formula": "Mg88W12H8N24O56Se24", "method": "A stack is periodic, with one perfect trigonal prismatic sheet of 12 formula units between the two faces of a film of the insulator. The film was melted and quenched alone by the learned potential PET-MAD, with every mass set to 25 u, and four hydrogens on each face, which extra anions balance (two H₂O in an oxide). Restraints kept it within 21 Å, the anions apart, and each hydrogen on an anion near its face. That potential, with D3's dispersion, laid the sheet on the film and set the stack's height. Then r²SCAN+rVV10 relaxed its atoms for up to about eight steps at Γ, and r²SCAN at one other k-point lined up the sheet and the film's middle by the potentials at their atoms. The insulator's edges are medians over 6 cells of the glass alone, which PET-MAD quenched and r²SCAN relaxed. They are from PBE0 with 1/ε∞ of exact exchange, in one snapshot of PET-MAD's zero-point and 300 K vibrations. The sheet is cut from the 2H crystal, as r²SCAN+rVV10 relaxes that. Its edges are the free sheet's in HSE06, each moved as spin–orbit coupling moves r²SCAN's. The code is our DFT code, but for the crystal, the spin–orbit shifts and the glass's ε∞, which are VASP's.", "check_against_measurements": {"summary": "This method failed its check, against 20 barriers for holes by photoemission on MoS₂ and WS₂ of one or more layers. A change of insulator was 1.31 eV off (root mean square), where 0.5 was allowed and predicting no change gives 1.28. The values were 1.0 eV off, and the worst, one each of TiO₂ and ZnO, 2.5 eV. Three changes of channel on silica were 0.95 eV off, against 0.57. Six conduction edges by internal photoemission were from 0.4 eV too low to 1.4 eV too high. These figures are from before hydrogen was tethered to the anions in the melt. The channel's gap, which the barrier for electrons subtracts, is unchecked, as are the density, the permittivity and the bonds.", "properties": {}}, "caveats": ["The barriers rest on the dipoles of the film's faces, which the potential and the assumed amount of hydrogen set, and the standard errors leave that out. The potential feels no long-range field, and nothing keeps a film unpolarised. So a stack's barriers are for the film's middle, between faces whose own can differ by 2 eV. An insulator that is grown on a sheet may meet it quite differently, and its screening of the sheet's gap isn't included.", "A stack has a gap if r²SCAN gives it over 0.3 eV at its one k-point. The others are averaged in, and the mean is unsound if they are the majority.", "By our own rule, a cell is partly crystallised if its cations' strongest Bragg peak is over half a perfect crystal's. Glassy ones have 0.15 to 0.4 of it, and some lie between.", "The hybrid's gaps of these glasses can miss those of real films by about 2 eV either way. Silica's is 9.9 eV against a measured 8.9 (Afanas'ev and Stesmans, 2000).", "The quick quench leaves defects in some films, such as molecules of water, or silicon with under four anions."], "this_stack": {"electron_barrier_ev": 1.025, "hole_barrier_ev": 0.466, "r2scan_gap_at_one_k_point_ev": 0.857}, "mean_of_all_stacks": {"electron_barrier_ev": 1.495, "hole_barrier_ev": -0.004, "percent_with_a_gap": 75.0}, "partly_crystallised": false, "strongest_bragg_peak_of_the_cations": 0.247, "closest_pair_across_without_hydrogen": {"atoms": "Se–Mg", "angstrom": 2.75}, "hydrogens_on_no_anion": 0, "oxygens_with_two_or_more_hydrogens": 0, "quench_ps": 15.6, "structure_from_learned_potential": {"lattice_angstrom": [[11.424, 0.0, 0.0], [-5.712, 9.894, 0.0], [0.0, 0.0, 26.672]], "sites_fractional": [["W", 0.1882, 0.6739, 0.0502], ["Se", 0.8566, 0.3437, 0.9885], ["Se", 0.855, 0.3419, 0.1127], ["W", 0.3551, 0.0087, 0.05], ["Se", 0.0217, 0.6732, 0.9875], ["Se", 0.0219, 0.6767, 0.1122], ["W", 0.1881, 0.1752, 0.0492], ["Se", 0.8546, 0.8409, 0.986], ["Se", 0.8573, 0.844, 0.1096], ["W", 0.3555, 0.5084, 0.0504], ["Se", 0.0223, 0.1773, 0.9863], ["Se", 0.0216, 0.1742, 0.1119], ["W", 0.5202, 0.8382, 0.05], ["Se", 0.1894, 0.5085, 0.9878], ["Se", 0.188, 0.5079, 0.1129], ["W", 0.5224, 0.3432, 0.0499], ["Se", 0.1898, 0.0092, 0.9868], ["Se", 0.1879, 0.0084, 0.1118], ["W", 0.6886, 0.675, 0.0494], ["Se", 0.3559, 0.343, 0.9876], ["Se", 0.354, 0.3401, 0.1122], ["W", 0.8573, 0.0095, 0.0482], ["Se", 0.521, 0.6736, 0.9869], ["Se", 0.5231, 0.674, 0.1126], ["W", 0.688, 0.1775, 0.0496], ["Se", 0.356, 0.8407, 0.9884], ["Se", 0.3546, 0.8414, 0.1123], ["W", 0.855, 0.5089, 0.0504], ["Se", 0.5207, 0.1759, 0.9875], ["Se", 0.521, 0.1763, 0.112], ["W", 0.0229, 0.8425, 0.0486], ["Se", 0.6891, 0.5086, 0.9873], ["Se", 0.6887, 0.5095, 0.1127], ["W", 0.0224, 0.3421, 0.0502], ["Se", 0.6861, 0.007, 0.9875], ["Se", 0.6897, 0.0088, 0.1092], ["Mg", 0.611, 0.1806, 0.2535], ["Mg", 0.6886, 0.2493, 0.3915], ["O", 0.2406, 0.5046, 0.3418], ["N", 0.0328, 0.446, 0.5398], ["N", 0.9178, 0.603, 0.7178], ["Mg", 0.944, 0.443, 0.4708], ["N", 0.8534, 0.0596, 0.8459], ["N", 0.2179, 0.8163, 0.8785], ["Mg", 0.2298, 0.0182, 0.6261], ["O", 0.9302, 0.8636, 0.7893], ["Mg", 0.0953, 0.4062, 0.6092], ["Mg", 0.0161, 0.593, 0.6549], ["Mg", 0.5976, 0.987, 0.2004], ["N", 0.1544, 0.7949, 0.5025], ["O", 0.3472, 0.0968, 0.519], ["Mg", 0.7046, 0.0307, 0.4512], ["O", 0.4418, 0.9188, 0.6979], ["O", 0.6774, 0.0077, 0.6426], ["Mg", 0.6837, 0.5248, 0.5854], ["N", 0.0287, 0.2024, 0.6069], ["O", 0.7935, 0.2498, 0.4518], ["Mg", 0.5548, 0.4092, 0.3994], ["Mg", 0.4172, 0.4569, 0.4968], ["N", 0.2377, 0.2884, 0.488], ["Mg", 0.902, 0.9305, 0.723], ["O", 0.4833, 0.1515, 0.3121], ["Mg", 0.3168, 0.1378, 0.3464], ["Mg", 0.9344, 0.2242, 0.5353], ["Mg", 0.2318, 0.0576, 0.7528], ["O", 0.5685, 0.2814, 0.4471], ["Mg", 0.585, 0.6681, 0.2274], ["Mg", 0.0267, 0.0632, 0.825], ["O", 0.5252, 0.5256, 0.559], ["O", 0.5616, 0.8197, 0.8467], ["N", 0.4009, 0.3512, 0.3517], ["Mg", 0.8365, 0.6557, 0.7826], ["O", 0.6534, 0.3568, 0.5484], ["Mg", 0.6415, 0.7015, 0.4078], ["Mg", 0.0783, 0.1319, 0.4504], ["Mg", 0.6024, 0.9013, 0.7077], ["O", 0.4165, 0.0441, 0.6072], ["Mg", 0.9071, 0.2242, 0.89], ["Mg", 0.8154, 0.3841, 0.7097], ["Mg", 0.3514, 0.7036, 0.3584], ["Mg", 0.1085, 0.6488, 0.7576], ["Mg", 0.0932, 0.6158, 0.8741], ["O", 0.7078, 0.4182, 0.3599], ["N", 0.3715, 0.5634, 0.2432], ["Mg", 0.21, 0.8257, 0.4275], ["Mg", 0.6806, 0.8129, 0.6312], ["N", 0.0161, 0.9307, 0.4535], ["O", 0.722, 0.1962, 0.8876], ["O", 0.5219, 0.7167, 0.6766], ["O", 0.0876, 0.9916, 0.5727], ["O", 0.3012, 0.6918, 0.7938], ["Mg", 0.654, 0.0227, 0.8494], ["O", 0.1831, 0.8577, 0.7546], ["N", 0.0228, 0.4171, 0.8665], ["O", 0.186, 0.0448, 0.8271], ["Mg", 0.683, 0.458, 0.4835], ["O", 0.8101, 0.7325, 0.3792], ["O", 0.896, 0.0965, 0.4808], ["Mg", 0.6267, 0.9861, 0.5694], ["O", 0.5822, 0.5417, 0.4538], ["Mg", 0.7713, 0.5702, 0.2394], ["Mg", 0.9882, 0.0136, 0.6283], ["N", 0.7944, 0.7596, 0.2236], ["N", 0.3193, 0.8215, 0.3068], ["Mg", 0.9402, 0.2428, 0.4071], ["Mg", 0.4584, 0.2156, 0.5729], ["Mg", 0.5904, 0.1905, 0.7698], ["O", 0.5855, 0.8395, 0.2391], ["Mg", 0.4597, 0.6481, 0.8116], ["O", 0.7745, 0.9856, 0.7434], ["N", 0.1204, 0.0416, 0.6899], ["Mg", 0.6544, 0.9087, 0.3355], ["O", 0.6436, 0.0486, 0.3795], ["O", 0.1264, 0.8061, 0.6338], ["O", 0.611, 0.8078, 0.5647], ["Mg", 0.9562, 0.7339, 0.4784], ["O", 0.1745, 0.9874, 0.3023], ["Mg", 0.8005, 0.7464, 0.3053], ["Mg", 0.5466, 0.0802, 0.6596], ["Mg", 0.0966, 0.843, 0.8246], ["Mg", 0.2287, 0.3429, 0.3798], ["Mg", 0.5523, 0.5879, 0.7143], ["O", 0.0788, 0.4221, 0.4319], ["Mg", 0.6457, 0.2014, 0.5035], ["Mg", 0.2999, 0.806, 0.6478], ["N", 0.4883, 0.0187, 0.8137], ["O", 0.3347, 0.7725, 0.578], ["Mg", 0.1582, 0.6579, 0.5445], ["Mg", 0.8357, 0.4323, 0.3054], ["O", 0.3173, 0.0282, 0.4035], ["O", 0.4647, 0.0303, 0.216], ["O", 0.6193, 0.25, 0.6944], ["O", 0.8696, 0.5783, 0.6053], ["Mg", 0.3916, 0.8308, 0.8526], ["N", 0.639, 0.639, 0.7824], ["Mg", 0.1995, 0.4187, 0.2741], ["Mg", 0.4667, 0.7963, 0.4724], ["N", 0.7605, 0.1222, 0.241], ["O", 0.9207, 0.3784, 0.648], ["Mg", 0.44, 0.9768, 0.3681], ["Mg", 0.4229, 0.4437, 0.624], ["Mg", 0.9344, 0.9363, 0.3844], ["Mg", 0.8713, 0.6026, 0.3818], ["N", 0.8556, 0.8223, 0.6527], ["O", 0.8198, 0.7312, 0.5296], ["O", 0.9809, 0.6311, 0.82], ["Mg", 0.8626, 0.4166, 0.8295], ["Mg", 0.3189, 0.5696, 0.6834], ["O", 0.5489, 0.9936, 0.503], ["Mg", 0.7883, 0.9418, 0.2426], ["O", 0.6081, 0.4979, 0.6569], ["Mg", 0.8867, 0.169, 0.7797], ["N", 0.6861, 0.4275, 0.8514], ["Mg", 0.3623, 0.8773, 0.762], ["Mg", 0.3913, 0.753, 0.2527], ["N", 0.8443, 0.9525, 0.3152], ["N", 0.3553, 0.412, 0.7013], ["O", 0.1875, 0.629, 0.6863], ["O", 0.0742, 0.6745, 0.3807], ["Mg", 0.5343, 0.4439, 0.8147], ["O", 0.6194, 0.5642, 0.2823], ["Mg", 0.0558, 0.8284, 0.699], ["N", 0.4291, 0.2443, 0.7747], ["O", 0.5313, 0.715, 0.3535], ["O", 0.801, 0.2858, 0.7721], ["Mg", 0.633, 0.6916, 0.516], ["Mg", 0.3729, 0.1679, 0.4537], ["Mg", 0.0799, 0.5055, 0.3694], ["Mg", 0.4958, 0.3254, 0.7031], ["Mg", 0.7973, 0.6277, 0.6711], ["O", 0.3581, 0.4537, 0.8256], ["Mg", 0.2928, 0.3229, 0.7697], ["N", 0.0536, 0.1618, 0.3762], ["O", 0.7617, 0.1898, 0.565], ["O", 0.0948, 0.2409, 0.7842], ["Mg", 0.3576, 0.933, 0.5392], ["N", 0.0675, 0.2294, 0.2604], ["Mg", 0.3405, 0.99, 0.2699], ["O", 0.8598, 0.5481, 0.4551], ["Mg", 0.196, 0.2408, 0.6687], ["Mg", 0.1861, 0.4477, 0.491], ["Mg", 0.8417, 0.3963, 0.5808], ["Mg", 0.1832, 0.2023, 0.5601], ["O", 0.915, 0.6338, 0.2964], ["Mg", 0.0631, 0.0789, 0.3024], ["Mg", 0.4536, 0.5381, 0.3162], ["Mg", 0.5626, 0.367, 0.3034], ["O", 0.3278, 0.2425, 0.6117], ["O", 0.9084, 0.336, 0.3439], ["O", 0.3742, 0.6079, 0.4989], ["Mg", 0.8981, 0.1765, 0.3028], ["Mg", 0.3748, 0.0999, 0.8355], ["Mg", 0.4157, 0.6597, 0.5721], ["Mg", 0.8591, 0.9107, 0.4938], ["Mg", 0.1529, 0.9677, 0.508], ["Mg", 0.9615, 0.7808, 0.5888], ["Mg", 0.1664, 0.4036, 0.8311], ["O", 0.2902, 0.5036, 0.6115], ["O", 0.6654, 0.8338, 0.4599], ["Mg", 0.7432, 0.8567, 0.8123], ["O", 0.7009, 0.3765, 0.2528], ["O", 0.3739, 0.8133, 0.4159], ["Mg", 0.8464, 0.1802, 0.6331], ["Mg", 0.1153, 0.7776, 0.316], ["H", 0.0567, 0.216, 0.2225], ["H", 0.3507, 0.5166, 0.2089], ["H", 0.873, 0.8021, 0.199], ["H", 0.8306, 0.2024, 0.2204], ["H", 0.6473, 0.3375, 0.8699], ["H", 0.6724, 0.2077, 0.9142], ["H", 0.7224, 0.4963, 0.8799], ["H", 0.2242, 0.8649, 0.9111]]}, "structure_after_r2scan": {"lattice_angstrom": [[11.424, 0.0, 0.0], [-5.712, 9.894, 0.0], [0.0, 0.0, 26.672]], "sites_fractional": [["W", 0.2223, 0.6735, 0.0466], ["Se", 0.8901, 0.3428, 0.9852], ["Se", 0.8903, 0.3414, 0.1106], ["W", 0.3898, 0.0082, 0.0474], ["Se", 0.0553, 0.6723, 0.9839], ["Se", 0.0576, 0.6763, 0.1099], ["W", 0.2236, 0.176, 0.047], ["Se", 0.8905, 0.8417, 0.983], ["Se", 0.8927, 0.8439, 0.1079], ["W", 0.3891, 0.5083, 0.0469], ["Se", 0.0572, 0.1765, 0.9834], ["Se", 0.0562, 0.1745, 0.1093], ["W", 0.5553, 0.8395, 0.0468], ["Se", 0.2224, 0.5077, 0.9834], ["Se", 0.2222, 0.5078, 0.1097], ["W", 0.5566, 0.343, 0.0477], ["Se", 0.2249, 0.0106, 0.9845], ["Se", 0.223, 0.0083, 0.1097], ["W", 0.7241, 0.6764, 0.0469], ["Se", 0.3908, 0.3426, 0.9843], ["Se", 0.3889, 0.342, 0.1102], ["W", 0.8911, 0.0088, 0.0456], ["Se", 0.5562, 0.6744, 0.9838], ["Se", 0.5566, 0.6737, 0.1097], ["W", 0.723, 0.1762, 0.0475], ["Se", 0.39, 0.8411, 0.9843], ["Se", 0.3885, 0.8402, 0.1096], ["W", 0.8903, 0.5085, 0.0481], ["Se", 0.5555, 0.176, 0.9854], ["Se", 0.556, 0.176, 0.1101], ["W", 0.0577, 0.8417, 0.0461], ["Se", 0.7241, 0.5089, 0.9853], ["Se", 0.7238, 0.5105, 0.1105], ["W", 0.0565, 0.342, 0.0471], ["Se", 0.7217, 0.0083, 0.9841], ["Se", 0.7241, 0.0074, 0.1083], ["Mg", 0.6036, 0.1816, 0.2513], ["Mg", 0.6795, 0.2494, 0.3926], ["O", 0.2327, 0.5034, 0.3412], ["N", 0.0231, 0.4447, 0.5402], ["N", 0.9103, 0.6035, 0.7189], ["Mg", 0.9341, 0.4408, 0.4709], ["N", 0.8498, 0.0577, 0.8485], ["N", 0.2145, 0.8197, 0.8831], ["Mg", 0.2236, 0.018, 0.6277], ["O", 0.9257, 0.8635, 0.791], ["Mg", 0.0876, 0.4041, 0.6092], ["Mg", 0.0105, 0.593, 0.6563], ["Mg", 0.5857, 0.9891, 0.1948], ["N", 0.1485, 0.7942, 0.5026], ["O", 0.3404, 0.0962, 0.5199], ["Mg", 0.697, 0.0307, 0.4527], ["O", 0.4351, 0.9193, 0.7018], ["O", 0.6701, 0.0065, 0.6444], ["Mg", 0.6782, 0.5288, 0.5849], ["N", 0.0201, 0.2006, 0.6081], ["O", 0.7852, 0.2482, 0.4521], ["Mg", 0.5451, 0.4069, 0.3989], ["Mg", 0.406, 0.4536, 0.4974], ["N", 0.2245, 0.287, 0.4894], ["Mg", 0.8952, 0.9301, 0.7244], ["O", 0.4759, 0.1505, 0.31], ["Mg", 0.3092, 0.1368, 0.345], ["Mg", 0.9251, 0.2219, 0.5364], ["Mg", 0.2258, 0.0557, 0.7547], ["O", 0.5613, 0.2812, 0.4471], ["Mg", 0.5755, 0.6653, 0.2252], ["Mg", 0.0218, 0.0606, 0.8265], ["O", 0.5148, 0.5227, 0.5592], ["O", 0.557, 0.8218, 0.8505], ["N", 0.393, 0.3496, 0.3501], ["Mg", 0.8312, 0.6551, 0.7836], ["O", 0.646, 0.3572, 0.5487], ["Mg", 0.6314, 0.6985, 0.4078], ["Mg", 0.068, 0.1303, 0.4513], ["Mg", 0.5967, 0.902, 0.7097], ["O", 0.4107, 0.0439, 0.609], ["Mg", 0.9077, 0.2245, 0.8905], ["Mg", 0.8113, 0.3852, 0.7122], ["Mg", 0.3444, 0.7034, 0.3561], ["Mg", 0.094, 0.6465, 0.7576], ["Mg", 0.1154, 0.6225, 0.8647], ["O", 0.6994, 0.4172, 0.3592], ["N", 0.3633, 0.5604, 0.2426], ["Mg", 0.2031, 0.8246, 0.4274], ["Mg", 0.6718, 0.8119, 0.6326], ["N", 0.0054, 0.928, 0.4543], ["O", 0.7301, 0.2114, 0.8837], ["O", 0.5143, 0.7172, 0.6793], ["O", 0.081, 0.989, 0.5742], ["O", 0.2824, 0.6871, 0.8052], ["Mg", 0.6532, 0.0268, 0.8501], ["O", 0.1762, 0.8561, 0.7569], ["N", 0.0258, 0.4195, 0.8712], ["O", 0.1815, 0.0435, 0.8296], ["Mg", 0.6748, 0.4594, 0.4839], ["O", 0.7998, 0.7325, 0.378], ["O", 0.8851, 0.0928, 0.4827], ["Mg", 0.6183, 0.9849, 0.5707], ["O", 0.5707, 0.5389, 0.4535], ["Mg", 0.7651, 0.5715, 0.2386], ["Mg", 0.9809, 0.0124, 0.6295], ["N", 0.7844, 0.7586, 0.2208], ["N", 0.3137, 0.8216, 0.304], ["Mg", 0.9322, 0.2425, 0.4051], ["Mg", 0.451, 0.2151, 0.574], ["Mg", 0.5859, 0.1921, 0.7723], ["O", 0.5718, 0.8351, 0.2279], ["Mg", 0.4542, 0.648, 0.8167], ["O", 0.768, 0.9854, 0.7464], ["N", 0.1142, 0.0409, 0.6919], ["Mg", 0.6513, 0.9105, 0.3399], ["O", 0.6358, 0.0494, 0.3804], ["O", 0.1201, 0.805, 0.6359], ["O", 0.6025, 0.8063, 0.5659], ["Mg", 0.9488, 0.7321, 0.479], ["O", 0.1665, 0.9871, 0.3006], ["Mg", 0.79, 0.7465, 0.3042], ["Mg", 0.5396, 0.0796, 0.6618], ["Mg", 0.0899, 0.8415, 0.8269], ["Mg", 0.2209, 0.3405, 0.379], ["Mg", 0.5447, 0.5873, 0.7162], ["O", 0.0683, 0.4209, 0.4314], ["Mg", 0.6387, 0.2012, 0.5046], ["Mg", 0.2941, 0.8056, 0.6505], ["N", 0.4838, 0.0203, 0.8172], ["O", 0.3251, 0.7706, 0.5802], ["Mg", 0.1502, 0.6562, 0.5451], ["Mg", 0.8274, 0.4328, 0.3045], ["O", 0.3111, 0.0269, 0.402], ["O", 0.4554, 0.0365, 0.2118], ["O", 0.6148, 0.2498, 0.697], ["O", 0.863, 0.5782, 0.6066], ["Mg", 0.3915, 0.8402, 0.8586], ["N", 0.6328, 0.6404, 0.7846], ["Mg", 0.1892, 0.4184, 0.2735], ["Mg", 0.4558, 0.795, 0.4716], ["N", 0.7491, 0.1202, 0.2372], ["O", 0.9145, 0.3791, 0.6495], ["Mg", 0.4324, 0.9758, 0.3661], ["Mg", 0.4155, 0.4426, 0.6248], ["Mg", 0.9275, 0.9355, 0.3847], ["Mg", 0.8633, 0.6041, 0.3812], ["N", 0.8474, 0.8215, 0.6544], ["O", 0.8072, 0.7238, 0.5305], ["O", 0.9771, 0.6296, 0.8212], ["Mg", 0.8538, 0.4118, 0.8371], ["Mg", 0.3109, 0.5672, 0.6841], ["O", 0.54, 0.9916, 0.504], ["Mg", 0.7725, 0.9392, 0.2402], ["O", 0.6007, 0.4977, 0.6576], ["Mg", 0.8825, 0.1693, 0.7811], ["N", 0.6857, 0.4407, 0.8564], ["Mg", 0.3538, 0.8736, 0.7664], ["Mg", 0.3839, 0.7507, 0.2498], ["N", 0.8337, 0.9522, 0.3128], ["N", 0.3492, 0.4114, 0.7029], ["O", 0.1819, 0.6297, 0.6905], ["O", 0.0669, 0.6751, 0.3795], ["Mg", 0.5307, 0.4457, 0.8165], ["O", 0.611, 0.563, 0.2805], ["Mg", 0.0488, 0.8283, 0.7006], ["N", 0.4262, 0.2472, 0.777], ["O", 0.5247, 0.7146, 0.3519], ["O", 0.7986, 0.2886, 0.7755], ["Mg", 0.6211, 0.6893, 0.5163], ["Mg", 0.3673, 0.1616, 0.4536], ["Mg", 0.0724, 0.5055, 0.3691], ["Mg", 0.4899, 0.325, 0.7042], ["Mg", 0.79, 0.626, 0.6716], ["O", 0.354, 0.4528, 0.8284], ["Mg", 0.2892, 0.3234, 0.7713], ["N", 0.0451, 0.1592, 0.3763], ["O", 0.7526, 0.1888, 0.5664], ["O", 0.0899, 0.24, 0.7869], ["Mg", 0.349, 0.931, 0.5405], ["N", 0.0597, 0.2291, 0.2585], ["Mg", 0.3332, 0.9905, 0.2673], ["O", 0.8508, 0.5468, 0.4542], ["Mg", 0.1894, 0.2399, 0.6701], ["Mg", 0.1755, 0.4456, 0.4907], ["Mg", 0.8342, 0.3964, 0.5821], ["Mg", 0.1745, 0.1998, 0.5611], ["O", 0.9075, 0.6344, 0.2952], ["Mg", 0.0528, 0.0782, 0.3017], ["Mg", 0.4447, 0.5361, 0.315], ["Mg", 0.5546, 0.366, 0.3021], ["O", 0.3197, 0.2409, 0.6129], ["O", 0.9023, 0.3362, 0.3416], ["O", 0.3646, 0.6071, 0.4993], ["Mg", 0.8871, 0.1764, 0.299], ["Mg", 0.3714, 0.105, 0.8373], ["Mg", 0.4062, 0.6583, 0.5727], ["Mg", 0.8481, 0.9071, 0.4945], ["Mg", 0.1442, 0.9663, 0.5086], ["Mg", 0.9547, 0.7799, 0.5901], ["Mg", 0.1637, 0.4002, 0.8338], ["O", 0.2822, 0.5033, 0.613], ["O", 0.6546, 0.8312, 0.4599], ["Mg", 0.7377, 0.8541, 0.8141], ["O", 0.6946, 0.3773, 0.2511], ["O", 0.3666, 0.8119, 0.4139], ["Mg", 0.8387, 0.1804, 0.6346], ["Mg", 0.1083, 0.7787, 0.3148], ["H", 0.0494, 0.215, 0.2206], ["H", 0.344, 0.5121, 0.2086], ["H", 0.8683, 0.8076, 0.199], ["H", 0.8222, 0.2011, 0.2176], ["H", 0.6393, 0.3656, 0.8824], ["H", 0.6749, 0.2229, 0.9081], ["H", 0.7292, 0.526, 0.878], ["H", 0.2125, 0.8734, 0.913]]}, "definitions": "The barrier for holes is the channel's valence edge less the insulator's, and that for electrons is the insulator's conduction edge less the channel's. By our own rule, the glass's valence edge passes over one filled level for every 20 anions, which in oxides usually puts it 0.2 to 0.7 eV under the highest, and with nitrogen can put it further. Its conduction edge passes over up to as many empty levels that are spread over fewer than ten atoms.", "run_times": ["r²SCAN and HSE06 on the channel in our DFT code, 2 runs (3 to 12 atoms): 24 to 45 s each on 16 vCPUs (AMD EPYC, Intel Xeon).", "melt, quench and vibrations of the glass with PET-MAD, 6 runs (140 atoms): 3,152 to 3,461 s each on 4 vCPUs (AMD EPYC).", "r²SCAN relaxation of the glass in our DFT code, 6 runs (140 atoms): 93 to 361 s each on 16 vCPUs (AMD EPYC).", "levels of the glass in our DFT code, once with HSE06 and twice with dielectric-dependent PBE0, 6 runs (140 atoms): 344 to 725 s each on 16 vCPUs (AMD EPYC, Intel Xeon).", "melt and quench of the film with PET-MAD, 16 runs (176 atoms): 1,293 to 3,544 s each on 4 vCPUs (AMD EPYC, Intel Xeon).", "relaxation of the sheet on the film with PET-MAD and D3, 16 runs (212 atoms): 464 to 1,231 s each on 4 vCPUs (AMD EPYC, Intel Xeon).", "r²SCAN+rVV10 relaxation of the stack in our DFT code, 16 runs (212 atoms): 99 to 237 s each on 16 vCPUs (AMD EPYC, Intel Xeon)."]}